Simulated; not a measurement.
{"formula": "Fe3Ni6Ir", "space_group": "P2_1/m", "property": "relaxed structure and formation energy", "method": {"name": "r²SCAN", "program": "dft", "known_error": "On magnetic metals in our tests, it missed measured formation enthalpies by 0.08 eV per atom and volumes by 2% on average. Its competing phases and elements may have used any of our builds. Put on one zero, their energies agreed within 0.13 meV per atom in nine of ten, but about one magnetic run in fifty ended in another state."}, "notes": ["A learned potential took the relaxation's first steps, and DFT finished it. No distortion of lower symmetry was looked for, except any that an order of spins or orbitals brings, so the crystal may be unstable against one.", "The values with spin–orbit coupling rest on a further run, with no atom moved and the spins started along c. All the others leave it out.", "The hull is built from a list of measured and predicted phases of these elements, in the same method. Most of those were relaxed by a learned potential and then loosely by DFT, which in a few left the potential's cell as it was.", "In our tests the cohesive energies of 22 transition metals missed by 0.4 eV per atom on average, and a compound carries its elements' errors in proportion.", "The states at the Fermi level are averaged over about 0.1 eV.", "A label such as Fe1 counts that element's sites, in the structure's order.", "The formation energy is relative to ferromagnetic bcc Fe, ferromagnetic fcc Ni and fcc Ir.", "Our list of phases has no other structure of this formula, so none was compared.", "r²SCAN puts the magnetic metals Cr, Fe and Co too low in energy beside many of their compounds, so one that has been made can seem unstable, most of all where that element is among its competing phases. In our tests, the formation energies of CoSb, Co₂P, Zr₂Co, HfCo₂, FeGe, FeSi and Cr₃Si lay about 0.1 to 0.2 eV per atom above measured ones, but those of Pt's alloys with Cr or Fe (CrPt₃, FePt, FePt₃ and Fe₃Pt) lay about as far below.", "r²SCAN can give a metal moments that are too large, or that the real one lacks, and can choose the wrong order."], "values": {"formation_energy_eV_per_atom": -0.071, "energy_above_hull_meV_per_atom": 73, "cohesive_energy_eV_per_atom": 4.97, "band_gap_eV": 0.0, "states_at_fermi_level_per_eV_per_atom": 0.68, "unenhanced_sommerfeld_coefficient_mJ_per_K2_per_mol_of_atoms": 1.61, "density_g_per_cm3": 10.36, "volume_Å3_per_atom": 11.42, "magnetic_order": "ferromagnetic", "kind_of_order_is_decided_in_this_method": true, "net_moment_μB_per_formula_unit": 14.12, "formation_energy_with_spin_orbit_eV_per_atom": -0.072, "band_gap_with_spin_orbit_eV": 0.0, "states_at_fermi_level_with_spin_orbit_per_eV_per_atom": 0.69, "dimensions_of_bonding": 3, "is_polar": false, "nearest_neighbours_Å": {"Fe–Ni": 2.44, "Ni–Ni": 2.49, "Ni–Ir": 2.52}, "neighbours": {"Fe1": "8 Ni at 2.47 to 2.62 Å, 3 Fe (1 at 2.54 and 2 at 2.57 Å) and 1 Ir at 2.55 Å [anticuboctahedron]", "Fe2": "11 Ni at 2.44 to 2.56 Å and 1 Fe at 2.54 Å [anticuboctahedron]", "Fe3": "9 Ni at 2.44 to 2.63 Å, 2 Fe at 2.57 Å and 1 Ir at 2.58 Å [anticuboctahedron]", "Ni1 and Ni2": "4 Fe at 2.44 to 2.63 Å, 5 Ni at 2.49 to 2.57 Å and 3 Ir at 2.53 to 2.63 Å [anticuboctahedron]", "Ni3": "5 Fe at 2.49 to 2.58 Å, 6 Ni (3 at 2.49, 2 at 2.52 and 1 at 2.54 Å) and 1 Ir at 2.54 Å [anticuboctahedron]", "Ni4": "4 Fe (1 at 2.48, 1 at 2.53 and 2 at 2.54 Å) and 8 Ni (4 at 2.49, 3 at 2.50 and 1 at 2.51 Å) [anticuboctahedron]", "Ni5": "7 Ni at 2.49 to 2.53 Å, 4 Fe (1 at 2.50, 2 at 2.51 and 1 at 2.54 Å) and 1 Ir at 2.52 Å [anticuboctahedron]", "Ni6": "7 Fe at 2.47 to 2.56 Å and 5 Ni at 2.51 to 2.55 Å [anticuboctahedron]", "Ir": "8 Ni at 2.52 to 2.63 Å, 2 Fe at 2.55 and 2.58 Å and 2 Ir at 2.57 Å [anticuboctahedron]"}, "lowest_mixture_of_other_formulas": [{"formula": "FeNi3", "space_group": "Pm-3m", "share_of_atoms": 0.8, "formation_energy_eV_per_atom": -0.13, "structure_is_from": "the Materials Project"}, {"formula": "FeIr", "space_group": "Pm-3m", "share_of_atoms": 0.2, "formation_energy_eV_per_atom": -0.2, "structure_is_by_analogy": true}], "energy_above_that_mixture_meV_per_atom": 73}, "structure": {"cell": {"a": 6.714, "b": 4.113, "c": 8.756, "beta": 109.21}, "sites": [["Fe", "2e", 0.0927, 0.25, 0.2269], ["Fe", "2e", 0.2985, 0.25, 0.0306], ["Fe", "2e", 0.6926, 0.25, 0.6346], ["Ni", "2e", 0.1078, 0.25, 0.741], ["Ni", "2e", 0.3079, 0.25, 0.5366], ["Ni", "2e", 0.4945, 0.25, 0.3273], ["Ni", "2e", 0.5, 0.25, 0.8326], ["Ni", "2e", 0.6921, 0.25, 0.1308], ["Ni", "2e", 0.8953, 0.25, 0.9335], ["Ir", "2e", 0.8944, 0.25, 0.4301]], "relaxed_in": "r²SCAN", "before_relaxation": {"source": "a calculated one from the Alexandria database", "space_group": "P2_1/m", "cell": {"a": 6.737, "b": 4.137, "c": 8.802, "beta": 108.84}, "sites": [["Fe", "2e", 0.0979, 0.25, 0.2279], ["Fe", "2e", 0.3002, 0.25, 0.0329], ["Fe", "2e", 0.6949, 0.25, 0.6357], ["Ni", "2e", 0.1058, 0.25, 0.7416], ["Ni", "2e", 0.3087, 0.25, 0.5354], ["Ni", "2e", 0.4955, 0.25, 0.329], ["Ni", "2e", 0.5014, 0.25, 0.8346], ["Ni", "2e", 0.6964, 0.25, 0.1308], ["Ni", "2e", 0.8981, 0.25, 0.9339], ["Ir", "2e", 0.8945, 0.25, 0.4296]]}}, "run_times": {"relaxation_and_ground_state": ["The learned potential PET-OMat, first guess at the structure, which DFT may not use (20 atoms): 9 s on 4 vCPUs (AMD EPYC).", "r²SCAN single point (20 atoms, 50 k-points, spin-polarised): 45 s on 4 vCPUs (Intel Xeon).", "r²SCAN single point, 44 runs: from 12 s (20 atoms, 144 k-points, spin-polarised, light settings) to 3.5 min (40 atoms, 75 k-points, spin-polarised, light settings) on 16 vCPUs, summing to 46 min.", "r²SCAN relaxation, 4 runs (spin-polarised): from 50 s (20 atoms, 168 k-points, 5 steps) to 2.4 min (20 atoms, 384 k-points, 4 steps) on 16 vCPUs, summing to 6.4 min.", "r²SCAN single point with band energies, 2 runs (20 atoms, 384 k-points, bands at 153 k-points, spin-polarised): 1.8 to 2.7 min each on 16 vCPUs (Intel Xeon).", "r²SCAN single point with density of states (20 atoms, 96 k-points, 768-point k-mesh for the density of states, spin-polarised): 91 s on 16 vCPUs (Intel Xeon).", "r²SCAN+SOC single point with density of states (20 atoms, 96 k-points, 768-point k-mesh for the density of states): 7.0 min on 16 vCPUs (Intel Xeon).", "Together these used 18 vCPU-hours."]}}